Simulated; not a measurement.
{"material": "amorphous Nb₂Si₂O₉ on InGaSb₂", "family": "amorphous insulators on silicon, germanium and other cubic channels", "design": {"channel": "InGaSb2", "host": "Si", "guest": "Nb", "share": 0.5, "nitrogen": 0}, "what": "one periodic stack of amorphous Nb₂Si₂O₉ and InGaSb₂(001), with two interfaces", "formula": "Ga24In24Nb26O129Sb40Si26", "method": "A stack is periodic, with two abrupt interfaces on InGaSb₂(001), and has no native oxide, interlayer, hydrogen or fixed charge. Both of the channel's faces end in Ga and In. The insulator has just enough extra anions to take the electrons of the faces' cut bonds. The channel is an unstrained, ordered cell of eight atoms, and not a random alloy. The insulator was melted and quenched between the faces by the learned potential PET-MAD, with every mass set to 25 u, under restraints that keep the channel whole, its back bonds free of anions, the anions apart and the film unpolarised. Then r²SCAN relaxed it for up to about eight steps at one k-point, with the channel's inner planes held, and lined up the two sides by the potentials at their atoms. The insulator's edges are medians over 6 cells of the glass alone, which PET-MAD quenched and r²SCAN relaxed. They are from PBE0 with 1/ε∞ of exact exchange, in one snapshot of PET-MAD's zero-point and 300 K vibrations. The channel's edges are HSE06's at r²SCAN's lattice, with the valence edge raised as spin–orbit coupling raises r²SCAN's. The code is our DFT code, but for the channel's lattice and spin–orbit shift and the glass's ε∞, which are VASP's.", "check_against_measurements": {"summary": "This method failed its check, against internal photoemission from one group on 12 channels and photoemission from seven groups on silicon. Between channels, a change in the insulator's conduction edge over the channel's valence edge was 0.68 eV off (root mean square), where 0.5 was allowed and predicting no change gives 0.70. A change of insulator was 0.69 eV off for electrons, against 0.64, and 0.87 for holes, against 0.92. Without silica, both were about twice as far off as predicting no change. Against internal photoemission, the conduction edges of insulators other than silica lay 0.5 eV too low on silicon, on average, and 0.5 eV too high on germanium. Barriers for holes were 0.7 eV too high on average, and Al₂O₃'s and HfO₂'s on silicon 0.9 to 2.3 eV too high. Nine of the alloy channels weren't compared, SiGe among them. The channel's gap, which the barrier for electrons subtracts, is unchecked, as are the density, the permittivity and the bonds.", "properties": {}}, "caveats": ["The potential feels no long-range field, and it sets where the ions near the interface end up, and so the interface's dipole. Melting eight pairs again in r²SCAN moved their mean barriers by up to 0.7 eV, and the standard errors leave that out.", "A stack has a gap if r²SCAN gives it over 0.3 eV at its one k-point. The others are averaged in, and the mean is unsound if they are the majority.", "By our own rule, a cell is partly crystallised if its cations' strongest Bragg peak is over half a perfect crystal's. Glassy ones have 0.15 to 0.4 of it, and some lie between.", "The hybrid's gaps of these glasses can miss those of real films by about 2 eV either way. Silica's is 9.9 eV against a measured 8.9 (Afanas'ev and Stesmans, 2000)."], "caution": "Some of these results are doubtful; see the notes after them.", "this_stack": {"electron_barrier_ev": 1.872, "hole_barrier_ev": 4.701, "r2scan_gap_at_one_k_point_ev": 0.935}, "mean_of_all_stacks": {"electron_barrier_ev": 2.028, "hole_barrier_ev": 4.547, "percent_with_a_gap": 90.0}, "partly_crystallised": false, "strongest_bragg_peak_of_the_cations": 0.175, "mean_atom_of_the_channel_faces": {"bonds_to_insulator_anions": 2.188, "bonds_to_insulator_cations": 0.062, "bonds_along_the_face": 0.0, "share_with_under_four_bonds": 0.0}, "largest_force_left_ev_angstrom": 0.254, "quench_ps": 13.8, "structure_from_learned_potential": {"lattice_angstrom": [[12.697, 0.0, 0.0], [0.0, 12.697, 0.0], [0.0, 0.0, 36.176]], "sites_fractional": [["Ga", 0.0502, 0.9848, 0.4419], ["In", 0.2177, 0.2302, 0.4417], ["Ga", 0.9888, 0.4851, 0.4341], ["In", 0.2881, 0.7437, 0.4442], ["Ga", 0.5143, 0.0308, 0.4453], ["In", 0.7962, 0.2617, 0.4333], ["Ga", 0.4968, 0.4721, 0.4342], ["In", 0.747, 0.7709, 0.4432], ["Sb", 0.116, 0.3701, 0.3916], ["Sb", 0.3876, 0.138, 0.3978], ["Sb", 0.136, 0.854, 0.3945], ["Sb", 0.388, 0.6123, 0.3926], ["Sb", 0.6292, 0.3619, 0.394], ["Sb", 0.9074, 0.107, 0.3962], ["Sb", 0.6055, 0.8819, 0.3982], ["Sb", 0.875, 0.6306, 0.3984], ["Ga", 0.9974, 0.2447, 0.35], ["In", 0.2534, 0.0021, 0.3536], ["Ga", 0.0002, 0.7493, 0.3527], ["In", 0.2484, 0.4989, 0.3497], ["Ga", 0.5019, 0.2494, 0.3507], ["In", 0.7498, 0.9991, 0.3536], ["Ga", 0.4994, 0.7498, 0.352], ["In", 0.7516, 0.5026, 0.3518], ["Sb", 0.1164, 0.125, 0.3071], ["Sb", 0.3836, 0.375, 0.3071], ["Sb", 0.1164, 0.625, 0.3071], ["Sb", 0.3836, 0.875, 0.3071], ["Sb", 0.6164, 0.125, 0.3071], ["Sb", 0.8836, 0.375, 0.3071], ["Sb", 0.6164, 0.625, 0.3071], ["Sb", 0.8836, 0.875, 0.3071], ["Ga", 0.0, 0.0, 0.2632], ["In", 0.25, 0.25, 0.2632], ["Ga", 0.0, 0.5, 0.2632], ["In", 0.25, 0.75, 0.2632], ["Ga", 0.5, 0.0, 0.2632], ["In", 0.75, 0.25, 0.2632], ["Ga", 0.5, 0.5, 0.2632], ["In", 0.75, 0.75, 0.2632], ["Sb", 0.1164, 0.375, 0.2194], ["Sb", 0.3836, 0.125, 0.2194], ["Sb", 0.1164, 0.875, 0.2194], ["Sb", 0.3836, 0.625, 0.2194], ["Sb", 0.6164, 0.375, 0.2194], ["Sb", 0.8836, 0.125, 0.2194], ["Sb", 0.6164, 0.875, 0.2194], ["Sb", 0.8836, 0.625, 0.2194], ["Ga", 0.0, 0.25, 0.1755], ["In", 0.25, 0.0, 0.1755], ["Ga", 0.0, 0.75, 0.1755], ["In", 0.25, 0.5, 0.1755], ["Ga", 0.5, 0.25, 0.1755], ["In", 0.75, 0.0, 0.1755], ["Ga", 0.5, 0.75, 0.1755], ["In", 0.75, 0.5, 0.1755], ["Sb", 0.1164, 0.125, 0.1316], ["Sb", 0.3836, 0.375, 0.1316], ["Sb", 0.1164, 0.625, 0.1316], ["Sb", 0.3836, 0.875, 0.1316], ["Sb", 0.6164, 0.125, 0.1316], ["Sb", 0.8836, 0.375, 0.1316], ["Sb", 0.6164, 0.625, 0.1316], ["Sb", 0.8836, 0.875, 0.1316], ["Ga", 0.9997, 0.9987, 0.0855], ["In", 0.2354, 0.2625, 0.087], ["Ga", 0.9865, 0.5109, 0.0852], ["In", 0.235, 0.7661, 0.09], ["Ga", 0.4963, 0.0062, 0.0884], ["In", 0.7499, 0.2493, 0.0833], ["Ga", 0.4914, 0.5069, 0.0926], ["In", 0.7555, 0.7461, 0.0875], ["Sb", 0.1058, 0.3927, 0.0424], ["Sb", 0.3709, 0.1333, 0.0451], ["Sb", 0.128, 0.893, 0.0414], ["Sb", 0.3698, 0.629, 0.054], ["Sb", 0.6019, 0.3931, 0.0485], ["Sb", 0.8902, 0.1215, 0.0365], ["Sb", 0.6342, 0.8931, 0.0504], ["Sb", 0.8743, 0.6331, 0.0347], ["Ga", 0.0072, 0.2623, 0.9937], ["In", 0.2331, 0.0736, 0.9875], ["Ga", 0.0383, 0.7425, 0.9988], ["In", 0.2533, 0.5191, 0.999], ["Ga", 0.457, 0.2954, 0.0089], ["In", 0.7758, 0.9644, 0.9933], ["Ga", 0.4968, 0.7663, 0.0231], ["In", 0.7089, 0.5097, 0.9943], ["O", 0.1817, 0.4662, 0.9447], ["Si", 0.1477, 0.8847, 0.9368], ["Nb", 0.5031, 0.6218, 0.9456], ["O", 0.8082, 0.9902, 0.513], ["O", 0.587, 0.1946, 0.7576], ["O", 0.5106, 0.5707, 0.739], ["Si", 0.3866, 0.6141, 0.5526], ["O", 0.6276, 0.0718, 0.4723], ["Si", 0.4104, 0.0452, 0.9049], ["Nb", 0.738, 0.4752, 0.5569], ["O", 0.6527, 0.5559, 0.5314], ["O", 0.1418, 0.2304, 0.9731], ["O", 0.2059, 0.7171, 0.788], ["O", 0.3022, 0.5899, 0.7436], ["O", 0.3877, 0.5722, 0.595], ["O", 0.605, 0.9046, 0.7138], ["O", 0.0054, 0.0953, 0.7693], ["O", 0.8266, 0.85, 0.9575], ["O", 0.0171, 0.2597, 0.5349], ["O", 0.1107, 0.2312, 0.8579], ["O", 0.8324, 0.9477, 0.8307], ["O", 0.8975, 0.5778, 0.6587], ["O", 0.7876, 0.219, 0.4882], ["O", 0.4328, 0.9465, 0.8772], ["Si", 0.9926, 0.2635, 0.8466], ["O", 0.331, 0.1849, 0.9526], ["Si", 0.3514, 0.4408, 0.4998], ["O", 0.1502, 0.6883, 0.4717], ["O", 0.5966, 0.3872, 0.7335], ["O", 0.6271, 0.0392, 0.6599], ["O", 0.7483, 0.8076, 0.8893], ["Nb", 0.3324, 0.1412, 0.7007], ["O", 0.2234, 0.5705, 0.8416], ["O", 0.5101, 0.1239, 0.9047], ["Nb", 0.6572, 0.5276, 0.7413], ["O", 0.8125, 0.4143, 0.911], ["O", 0.4036, 0.8578, 0.0005], ["O", 0.4788, 0.6983, 0.5462], ["O", 0.3076, 0.3562, 0.5301], ["O", 0.4235, 0.6137, 0.8025], ["Si", 0.9128, 0.4633, 0.89], ["O", 0.3784, 0.5782, 0.9623], ["O", 0.1251, 0.3177, 0.483], ["O", 0.4343, 0.7251, 0.4722], ["O", 0.4252, 0.2564, 0.714], ["O", 0.1662, 0.9331, 0.7652], ["O", 0.2155, 0.0951, 0.819], ["Si", 0.6658, 0.2194, 0.5729], ["O", 0.234, 0.9826, 0.5458], ["O", 0.1774, 0.0633, 0.4521], ["Nb", 0.6971, 0.8608, 0.8423], ["O", 0.6022, 0.5181, 0.9479], ["O", 0.0636, 0.7074, 0.8424], ["Si", 0.891, 0.588, 0.6141], ["Nb", 0.3156, 0.8602, 0.6739], ["Nb", 0.6157, 0.1619, 0.9398], ["O", 0.6557, 0.7545, 0.4905], ["O", 0.8738, 0.8396, 0.4665], ["O", 0.3083, 0.0992, 0.8866], ["O", 0.8574, 0.4349, 0.5288], ["O", 0.6641, 0.9868, 0.8648], ["Si", 0.2248, 0.6936, 0.744], ["O", 0.4579, 0.7931, 0.9316], ["O", 0.9244, 0.7032, 0.599], ["O", 0.9139, 0.633, 0.769], ["Nb", 0.9808, 0.3726, 0.5057], ["O", 0.8892, 0.3714, 0.6693], ["O", 0.0097, 0.9725, 0.4904], ["O", 0.27, 0.3068, 0.8958], ["O", 0.191, 0.2116, 0.58], ["O", 0.5632, 0.6938, 0.9853], ["O", 0.0984, 0.3517, 0.6179], ["O", 0.2492, 0.1639, 0.5064], ["O", 0.0531, 0.8285, 0.9589], ["Nb", 0.1848, 0.2708, 0.5312], ["O", 0.1561, 0.0086, 0.9443], ["O", 0.7707, 0.4967, 0.7092], ["Si", 0.5422, 0.9759, 0.685], ["O", 0.4146, 0.4475, 0.8498], ["O", 0.9163, 0.3652, 0.4565], ["O", 0.8529, 0.9838, 0.9031], ["O", 0.8762, 0.5441, 0.8566], ["O", 0.1075, 0.6585, 0.7286], ["O", 0.7149, 0.5248, 0.7901], ["Nb", 0.4483, 0.8004, 0.8767], ["Si", 0.1417, 0.64, 0.8159], ["O", 0.6867, 0.6756, 0.737], ["Si", 0.8853, 0.4854, 0.6895], ["O", 0.3933, 0.9885, 0.945], ["O", 0.3456, 0.37, 0.9847], ["O", 0.1551, 0.5465, 0.6089], ["O", 0.9369, 0.2823, 0.9502], ["O", 0.2775, 0.7276, 0.6503], ["Si", 0.4076, 0.5469, 0.763], ["Nb", 0.8299, 0.6012, 0.8108], ["O", 0.7779, 0.725, 0.8214], ["O", 0.9163, 0.1642, 0.8558], ["Si", 0.9906, 0.7578, 0.5652], ["O", 0.1042, 0.0589, 0.6144], ["O", 0.6711, 0.3495, 0.5703], ["O", 0.5454, 0.245, 0.9717], ["O", 0.2501, 0.5062, 0.4858], ["O", 0.6257, 0.1966, 0.6145], ["O", 0.4114, 0.3908, 0.4648], ["O", 0.4064, 0.0158, 0.4805], ["O", 0.7436, 0.2267, 0.9258], ["Nb", 0.369, 0.5892, 0.8489], ["O", 0.6564, 0.0441, 0.963], ["O", 0.9851, 0.5152, 0.922], ["O", 0.4616, 0.0619, 0.7021], ["O", 0.9228, 0.8357, 0.5394], ["Si", 0.0962, 0.5616, 0.9379], ["O", 0.7736, 0.5591, 0.5988], ["O", 0.2737, 0.9945, 0.6891], ["Si", 0.0807, 0.4554, 0.592], ["Nb", 0.1483, 0.5989, 0.5092], ["Nb", 0.8064, 0.0593, 0.8603], ["O", 0.9839, 0.2834, 0.8024], ["O", 0.9417, 0.7797, 0.897], ["Nb", 0.5454, 0.6654, 0.4975], ["O", 0.0029, 0.2007, 0.6575], ["O", 0.248, 0.1982, 0.6604], ["O", 0.973, 0.3708, 0.8685], ["O", 0.9608, 0.4941, 0.5963], ["O", 0.775, 0.163, 0.5616], ["O", 0.2658, 0.6441, 0.5418], ["O", 0.2464, 0.8717, 0.4781], ["Nb", 0.2549, 0.3025, 0.9478], ["Si", 0.4345, 0.3641, 0.8158], ["O", 0.8934, 0.2278, 0.7195], ["O", 0.576, 0.5588, 0.4626], ["O", 0.1042, 0.4358, 0.5477], ["Si", 0.818, 0.3233, 0.9433], ["O", 0.244, 0.1476, 0.7408], ["Nb", 0.8956, 0.1991, 0.77], ["O", 0.7936, 0.1798, 0.6577], ["O", 0.702, 0.1754, 0.8462], ["O", 0.6133, 0.2348, 0.6856], ["Si", 0.6666, 0.1613, 0.6546], ["Nb", 0.1711, 0.9477, 0.5903], ["O", 0.1205, 0.6552, 0.9084], ["Si", 0.5531, 0.2696, 0.7228], ["Nb", 0.7201, 0.1117, 0.5116], ["Nb", 0.701, 0.8268, 0.7434], ["O", 0.3345, 0.7476, 0.8531], ["O", 0.6621, 0.8769, 0.7906], ["O", 0.784, 0.1181, 0.7837], ["O", 0.7823, 0.3153, 0.786], ["O", 0.4008, 0.4254, 0.7777], ["O", 0.7696, 0.3642, 0.9811], ["O", 0.8272, 0.8641, 0.7337], ["O", 0.4623, 0.6328, 0.8894], ["O", 0.2731, 0.9111, 0.6228], ["O", 0.352, 0.2685, 0.8233], ["Si", 0.0223, 0.5846, 0.7503], ["O", 0.5553, 0.3263, 0.8161], ["O", 0.0461, 0.6657, 0.542], ["Nb", 0.2544, 0.2027, 0.8556], ["O", 0.5638, 0.7831, 0.8476], ["O", 0.0807, 0.8325, 0.5851], ["O", 0.5957, 0.1697, 0.5395], ["O", 0.2793, 0.7868, 0.7197], ["Nb", 0.1301, 0.2076, 0.6284], ["O", 0.4268, 0.5227, 0.5228], ["Nb", 0.283, 0.5872, 0.6324], ["Si", 0.8927, 0.244, 0.6747], ["Nb", 0.1524, 0.064, 0.7736], ["O", 0.9783, 0.4974, 0.7211], ["Si", 0.3785, 0.8656, 0.958], ["Si", 0.0615, 0.7503, 0.8856], ["Si", 0.8464, 0.8541, 0.9136], ["Nb", 0.6711, 0.2349, 0.8005], ["O", 0.131, 0.8559, 0.8927], ["O", 0.0324, 0.5104, 0.4841], ["O", 0.3126, 0.5018, 0.6675], ["O", 0.4591, 0.8874, 0.6669], ["O", 0.0808, 0.5529, 0.7896], ["O", 0.2608, 0.8285, 0.948], ["Nb", 0.2678, 0.0045, 0.4926], ["O", 0.0973, 0.6148, 0.9796], ["Si", 0.903, 0.9081, 0.5022]]}, "structure_after_r2scan": {"lattice_angstrom": [[12.697, 0.0, 0.0], [0.0, 12.697, 0.0], [0.0, 0.0, 36.176]], "sites_fractional": [["Ga", 0.0512, 0.9857, 0.4426], ["In", 0.217, 0.2292, 0.4398], ["Ga", 0.9935, 0.4833, 0.4355], ["In", 0.2925, 0.7431, 0.4446], ["Ga", 0.5117, 0.027, 0.444], ["In", 0.8011, 0.2621, 0.4337], ["Ga", 0.5061, 0.4766, 0.432], ["In", 0.7524, 0.7721, 0.4405], ["Sb", 0.1148, 0.3689, 0.3914], ["Sb", 0.3894, 0.1407, 0.398], ["Sb", 0.1385, 0.8543, 0.3953], ["Sb", 0.3907, 0.6133, 0.3925], ["Sb", 0.6353, 0.3601, 0.3937], ["Sb", 0.91, 0.1064, 0.3967], ["Sb", 0.6044, 0.8791, 0.3975], ["Sb", 0.8808, 0.6292, 0.3993], ["Ga", 0.9958, 0.244, 0.3494], ["In", 0.2547, 0.0031, 0.3538], ["Ga", 0.0026, 0.7504, 0.3524], ["In", 0.2495, 0.4997, 0.3501], ["Ga", 0.5039, 0.2511, 0.3501], ["In", 0.7493, 0.9988, 0.3539], ["Ga", 0.4993, 0.7495, 0.351], ["In", 0.754, 0.5039, 0.3518], ["Sb", 0.1164, 0.125, 0.3071], ["Sb", 0.3836, 0.375, 0.3071], ["Sb", 0.1164, 0.625, 0.3071], ["Sb", 0.3836, 0.875, 0.3071], ["Sb", 0.6164, 0.125, 0.3071], ["Sb", 0.8836, 0.375, 0.3071], ["Sb", 0.6164, 0.625, 0.3071], ["Sb", 0.8836, 0.875, 0.3071], ["Ga", 0.0, 0.0, 0.2632], ["In", 0.25, 0.25, 0.2632], ["Ga", 0.0, 0.5, 0.2632], ["In", 0.25, 0.75, 0.2632], ["Ga", 0.5, 0.0, 0.2632], ["In", 0.75, 0.25, 0.2632], ["Ga", 0.5, 0.5, 0.2632], ["In", 0.75, 0.75, 0.2632], ["Sb", 0.1164, 0.375, 0.2194], ["Sb", 0.3836, 0.125, 0.2194], ["Sb", 0.1164, 0.875, 0.2194], ["Sb", 0.3836, 0.625, 0.2194], ["Sb", 0.6164, 0.375, 0.2194], ["Sb", 0.8836, 0.125, 0.2194], ["Sb", 0.6164, 0.875, 0.2194], ["Sb", 0.8836, 0.625, 0.2194], ["Ga", 0.0, 0.25, 0.1755], ["In", 0.25, 0.0, 0.1755], ["Ga", 0.0, 0.75, 0.1755], ["In", 0.25, 0.5, 0.1755], ["Ga", 0.5, 0.25, 0.1755], ["In", 0.75, 0.0, 0.1755], ["Ga", 0.5, 0.75, 0.1755], ["In", 0.75, 0.5, 0.1755], ["Sb", 0.1164, 0.125, 0.1316], ["Sb", 0.3836, 0.375, 0.1316], ["Sb", 0.1164, 0.625, 0.1316], ["Sb", 0.3836, 0.875, 0.1316], ["Sb", 0.6164, 0.125, 0.1316], ["Sb", 0.8836, 0.375, 0.1316], ["Sb", 0.6164, 0.625, 0.1316], ["Sb", 0.8836, 0.875, 0.1316], ["Ga", 0.999, 0.0005, 0.0879], ["In", 0.2393, 0.2586, 0.087], ["Ga", 0.989, 0.5076, 0.0846], ["In", 0.2391, 0.7623, 0.0889], ["Ga", 0.4983, 0.0044, 0.0884], ["In", 0.7503, 0.2473, 0.0848], ["Ga", 0.4948, 0.5053, 0.0916], ["In", 0.7609, 0.7384, 0.0864], ["Sb", 0.1143, 0.3941, 0.0423], ["Sb", 0.3689, 0.1229, 0.044], ["Sb", 0.1152, 0.8865, 0.0416], ["Sb", 0.3706, 0.6233, 0.051], ["Sb", 0.5974, 0.3805, 0.0472], ["Sb", 0.8899, 0.1188, 0.0389], ["Sb", 0.6329, 0.885, 0.0503], ["Sb", 0.8737, 0.6181, 0.031], ["Ga", 0.011, 0.256, 0.9995], ["In", 0.2161, 0.049, 0.9934], ["Ga", 0.0397, 0.7337, 0.9957], ["In", 0.2636, 0.5137, 0.9943], ["Ga", 0.4463, 0.2855, 0.0079], ["In", 0.7789, 0.9599, 0.9971], ["Ga", 0.4989, 0.7579, 0.021], ["In", 0.7084, 0.477, 0.9897], ["O", 0.1859, 0.4583, 0.9422], ["Si", 0.1726, 0.8776, 0.9326], ["Nb", 0.517, 0.6191, 0.9423], ["O", 0.809, 0.9921, 0.5116], ["O", 0.5843, 0.1964, 0.7556], ["O", 0.5097, 0.5734, 0.7358], ["Si", 0.4001, 0.613, 0.5512], ["O", 0.6242, 0.0657, 0.4718], ["Si", 0.4467, 0.0516, 0.9053], ["Nb", 0.7405, 0.4693, 0.5557], ["O", 0.6624, 0.5552, 0.5296], ["O", 0.1413, 0.2069, 0.9788], ["O", 0.2028, 0.7219, 0.7867], ["O", 0.3019, 0.5953, 0.7419], ["O", 0.4065, 0.5635, 0.5926], ["O", 0.6014, 0.9111, 0.7182], ["O", 0.011, 0.1153, 0.774], ["O", 0.8409, 0.8506, 0.9604], ["O", 0.0302, 0.2675, 0.5383], ["O", 0.1283, 0.2272, 0.8319], ["O", 0.8593, 0.9682, 0.8364], ["O", 0.8952, 0.5867, 0.6581], ["O", 0.7762, 0.2213, 0.4877], ["O", 0.4666, 0.9519, 0.8771], ["Si", 0.0108, 0.2685, 0.841], ["O", 0.3338, 0.1819, 0.9511], ["Si", 0.3617, 0.4425, 0.4975], ["O", 0.156, 0.6853, 0.4727], ["O", 0.5937, 0.3909, 0.7333], ["O", 0.629, 0.045, 0.6634], ["O", 0.7638, 0.8212, 0.8905], ["Nb", 0.329, 0.1425, 0.704], ["O", 0.2321, 0.5799, 0.8397], ["O", 0.5489, 0.127, 0.9086], ["Nb", 0.6559, 0.5301, 0.7408], ["O", 0.8359, 0.3832, 0.9033], ["O", 0.4095, 0.8493, 0.9965], ["O", 0.4898, 0.6997, 0.545], ["O", 0.3236, 0.3545, 0.5275], ["O", 0.4283, 0.6192, 0.7993], ["Si", 0.9339, 0.4489, 0.8868], ["O", 0.3912, 0.5712, 0.9565], ["O", 0.1357, 0.3152, 0.4842], ["O", 0.443, 0.7325, 0.4715], ["O", 0.4201, 0.2619, 0.7151], ["O", 0.1528, 0.9434, 0.7672], ["O", 0.2389, 0.0668, 0.8254], ["Si", 0.6615, 0.2163, 0.572], ["O", 0.2367, 0.9729, 0.5481], ["O", 0.1777, 0.0665, 0.4538], ["Nb", 0.7303, 0.8779, 0.8423], ["O", 0.6168, 0.5143, 0.9429], ["O", 0.0629, 0.7033, 0.842], ["Si", 0.894, 0.5902, 0.613], ["Nb", 0.3204, 0.8593, 0.6736], ["Nb", 0.6393, 0.184, 0.9462], ["O", 0.667, 0.7574, 0.4891], ["O", 0.8757, 0.8574, 0.4599], ["O", 0.3523, 0.1119, 0.8846], ["O", 0.8664, 0.4322, 0.531], ["O", 0.6839, 0.9996, 0.8642], ["Si", 0.2218, 0.6973, 0.7429], ["O", 0.4893, 0.7951, 0.9292], ["O", 0.9158, 0.7056, 0.5955], ["O", 0.9145, 0.6348, 0.769], ["Nb", 0.9905, 0.3746, 0.5073], ["O", 0.8858, 0.3804, 0.6664], ["O", 0.0127, 0.9731, 0.4913], ["O", 0.2248, 0.2731, 0.8959], ["O", 0.2049, 0.2256, 0.5826], ["O", 0.5692, 0.682, 0.9846], ["O", 0.1128, 0.3645, 0.6209], ["O", 0.2518, 0.1565, 0.5117], ["O", 0.0882, 0.8179, 0.9583], ["Nb", 0.1986, 0.2741, 0.532], ["O", 0.1787, 0.0012, 0.9415], ["O", 0.7687, 0.5013, 0.7082], ["Si", 0.5423, 0.9835, 0.6884], ["O", 0.4207, 0.4571, 0.848], ["O", 0.9233, 0.3615, 0.459], ["O", 0.8725, 0.9881, 0.9078], ["O", 0.889, 0.5241, 0.8531], ["O", 0.1052, 0.6602, 0.7275], ["O", 0.7119, 0.5308, 0.79], ["Nb", 0.4774, 0.8062, 0.8739], ["Si", 0.1437, 0.6413, 0.8148], ["O", 0.6848, 0.6793, 0.7366], ["Si", 0.8828, 0.4921, 0.6881], ["O", 0.4244, 0.9913, 0.9441], ["O", 0.3351, 0.3604, 0.9846], ["O", 0.1771, 0.5558, 0.6117], ["O", 0.9469, 0.2806, 0.9545], ["O", 0.3301, 0.715, 0.6548], ["Si", 0.4081, 0.5504, 0.7607], ["Nb", 0.834, 0.5961, 0.8112], ["O", 0.7942, 0.7185, 0.8275], ["O", 0.9421, 0.1718, 0.859], ["Si", 0.9839, 0.7602, 0.5622], ["O", 0.1131, 0.0672, 0.6126], ["O", 0.667, 0.3465, 0.5685], ["O", 0.5359, 0.2565, 0.9696], ["O", 0.2576, 0.5071, 0.4858], ["O", 0.6236, 0.1935, 0.6139], ["O", 0.4204, 0.3948, 0.4621], ["O", 0.4029, 0.0138, 0.4793], ["O", 0.7809, 0.1854, 0.9155], ["Nb", 0.3785, 0.6012, 0.8467], ["O", 0.6689, 0.0724, 0.9738], ["O", 0.9871, 0.511, 0.9209], ["O", 0.4631, 0.0694, 0.7058], ["O", 0.914, 0.8236, 0.5327], ["Si", 0.1007, 0.5538, 0.9364], ["O", 0.7808, 0.5467, 0.5983], ["O", 0.2832, 0.9986, 0.6892], ["Si", 0.0989, 0.4676, 0.5943], ["Nb", 0.1579, 0.5994, 0.5111], ["Nb", 0.8243, 0.0793, 0.8678], ["O", 0.9578, 0.3041, 0.8026], ["O", 0.9527, 0.7795, 0.9002], ["Nb", 0.5547, 0.6704, 0.4957], ["O", 0.9982, 0.2097, 0.6508], ["O", 0.2424, 0.2026, 0.6647], ["O", 0.018, 0.368, 0.8689], ["O", 0.9793, 0.5068, 0.5982], ["O", 0.7711, 0.1611, 0.5606], ["O", 0.2784, 0.644, 0.5419], ["O", 0.2437, 0.8702, 0.4784], ["Nb", 0.2422, 0.2829, 0.9492], ["Si", 0.4392, 0.371, 0.8149], ["O", 0.9112, 0.2372, 0.7156], ["O", 0.5839, 0.5658, 0.4602], ["O", 0.1215, 0.4459, 0.5501], ["Si", 0.8352, 0.2911, 0.9347], ["O", 0.2474, 0.1435, 0.7463], ["Nb", 0.8964, 0.2086, 0.7661], ["O", 0.7903, 0.1889, 0.6582], ["O", 0.7297, 0.184, 0.84], ["O", 0.6063, 0.2443, 0.6836], ["Si", 0.664, 0.1669, 0.6549], ["Nb", 0.1649, 0.947, 0.5909], ["O", 0.126, 0.6476, 0.9068], ["Si", 0.5481, 0.2741, 0.7218], ["Nb", 0.715, 0.1097, 0.5107], ["Nb", 0.7103, 0.8286, 0.7401], ["O", 0.3608, 0.7589, 0.8489], ["O", 0.7142, 0.8784, 0.7892], ["O", 0.7834, 0.1259, 0.7738], ["O", 0.7745, 0.3237, 0.7768], ["O", 0.4021, 0.4297, 0.7766], ["O", 0.7399, 0.3147, 0.9641], ["O", 0.8279, 0.8548, 0.7193], ["O", 0.4812, 0.6391, 0.8853], ["O", 0.2523, 0.8889, 0.6266], ["O", 0.3592, 0.2734, 0.8241], ["Si", 0.0214, 0.5862, 0.7495], ["O", 0.559, 0.3298, 0.8145], ["O", 0.0565, 0.6715, 0.5433], ["Nb", 0.267, 0.1939, 0.8535], ["O", 0.5915, 0.7983, 0.8441], ["O", 0.0589, 0.8493, 0.5827], ["O", 0.5902, 0.1652, 0.5393], ["O", 0.2691, 0.7939, 0.7189], ["Nb", 0.1358, 0.2178, 0.6286], ["O", 0.4377, 0.5253, 0.5199], ["Nb", 0.3129, 0.5795, 0.6332], ["Si", 0.8938, 0.253, 0.6714], ["Nb", 0.1551, 0.0705, 0.7816], ["O", 0.9755, 0.5008, 0.7199], ["Si", 0.4034, 0.8675, 0.9534], ["Si", 0.0683, 0.7455, 0.8854], ["Si", 0.8617, 0.8599, 0.9165], ["Nb", 0.6748, 0.2396, 0.7963], ["O", 0.1417, 0.8493, 0.8895], ["O", 0.0404, 0.5095, 0.4855], ["O", 0.342, 0.4837, 0.6648], ["O", 0.4623, 0.8981, 0.6675], ["O", 0.0841, 0.5536, 0.7881], ["O", 0.2921, 0.8285, 0.9367], ["Nb", 0.2666, 0.0022, 0.4934], ["O", 0.1001, 0.6057, 0.9779], ["Si", 0.9019, 0.9107, 0.4991]]}, "definitions": "The barrier for holes is the channel's valence edge less the insulator's, and that for electrons is the insulator's conduction edge less the channel's. By our own rule, the glass's valence edge passes over one filled level for every 20 anions, which in oxides usually puts it 0.2 to 0.7 eV under the highest, and with nitrogen can put it further. Its conduction edge passes over up to as many empty levels that are spread over fewer than ten atoms.", "notes_on_the_results": {"caveats": ["The channel has next to no gap in this calculation, and any that the real one has would lower the barrier for electrons."]}, "run_times": ["r²SCAN and HSE06 on the channel's crystal in our DFT code (8 atoms): 296 s on 16 vCPUs (Intel Xeon).", "melt, quench and vibrations of the glass with PET-MAD, 6 runs (104 atoms): 958 to 1,610 s each on 4 vCPUs (AMD EPYC, Intel Xeon).", "r²SCAN relaxation of the glass in our DFT code, 6 runs (104 atoms): 196 to 941 s each on 16 vCPUs (AMD EPYC, Intel Xeon).", "levels of the glass in our DFT code, once with HSE06 and twice with dielectric-dependent PBE0, 6 runs (104 atoms): 243 to 630 s each on 16 vCPUs (AMD EPYC, Intel Xeon).", "melt and quench of the insulator on the channel with PET-MAD, 10 runs (269 atoms): 855 to 1,498 s each on 16 vCPUs (AMD EPYC, Intel Xeon).", "r²SCAN relaxation of the stack in our DFT code, 10 runs (269 atoms): 431 to 799 s each on 16 vCPUs (AMD EPYC, Intel Xeon)."]}